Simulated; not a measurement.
{"formula": "CaMnP2O7", "space_group": "P2_1/c", "property": "band gap", "method": {"name": "HSE06, without phonons or spin–orbit coupling", "program": "dft"}, "notes": ["Excitations within a partly filled d shell can absorb light far below this gap.", "Coordinates of k are in the reciprocal axes of the conventional cell.", "The remaining notes are on the crystal's structure and ground state.", "r²SCAN+U can choose the wrong magnetic order, or give one to a crystal that really has none."], "caution": "The crystal's structure or ground state is in some doubt; see the notes after the results.", "values": {"band_gap_eV": 5.72, "gap_type": "indirect", "valence_top_at": "zone-boundary point k = (0.5, 0.5, 0)", "conduction_bottom_at": "Γ", "least_direct_gap_eV": 5.76, "least_direct_gap_at": "Γ", "sizes_of_the_largest_moments_within_atomic_spheres_μB": {"Mn": 4.3}}, "structure": {"cell": {"a": 7.376, "b": 8.848, "c": 9.165, "beta": 116.4}, "sites": [["Ca", "4e", 0.2397, 0.0552, 0.3835], ["Mn", "4e", 0.2615, 0.0608, 0.8776], ["P", "4e", 0.0326, 0.7503, 0.9693], ["P", "4e", 0.4616, 0.7378, 0.2718], ["O", "4e", 0.0125, 0.1078, 0.6349], ["O", "4e", 0.0487, 0.6083, 0.3818], ["O", "4e", 0.11, 0.2328, 0.9531], ["O", "4e", 0.25, 0.7108, 0.1148], ["O", "4e", 0.3853, 0.2443, 0.2967], ["O", "4e", 0.4567, 0.6178, 0.8596], ["O", "4e", 0.4839, 0.5974, 0.3758]], "relaxed_in": "r²SCAN+U (U = 1.7 eV on Mn)", "starting_structure": "a calculated one from the Materials Project"}, "ground_state": {"method": "r²SCAN+U", "program": "dft", "energy_above_hull_meV_per_atom": 18, "band_gap_eV": 4.65, "magnetic_order": "antiferromagnetic"}, "notes_on_the_results": {"notes": ["The remaining notes are on the crystal's structure and ground state.", "The crystal lies 18 meV per atom above another structure of this formula, a measured one (COD 4030862) in space group P-1."], "on_the_method": {"known_error": "We have no test on such salts of divalent manganese, and in our tests on ten ionic halides without moments, to which it gave 4 to 6 eV, HSE06 was 1.1 to 2.6 eV narrower than the measured band gap."}}, "run_times": {"this_property": ["HSE06 single point with band energies (44 atoms, 12 k-points, bands at 6 k-points, spin-polarised): 1.8 min on 16 vCPUs (Intel Xeon)."]}}